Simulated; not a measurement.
{"formula": "MnAuBr4", "space_group": "P-1", "property": "Bader charges", "method": {"name": "r²SCAN+U+rVV10 (U = 1.7 eV on Mn), with Bader's analysis of the density", "program": "our DFT code", "known_error": "In our tests on over 100 crystals, our DFT code's and VASP's mean charges of an element differed by 0.01 e in the median, and by about 0.3 e at most, in perchlorates, where our DFT code's match a calculation with all the electrons."}, "notes": ["Sites are numbered by element in the order of the structure's list, and are given only where an element's atoms differ by 0.05 e or more.", "A Bader charge is not an oxidation state: in a salt it's usually smaller, and in an alloy it also counts how the atoms share the space.", "Our own script averages the atoms' charges, and gives any maximum of the density on a bond between two like atoms of a non-metal or metalloid to those atoms.", "The values leave out spin–orbit coupling.", "The remaining notes are on the crystal's structure and ground state.", "r²SCAN+U+rVV10 can choose the wrong magnetic order, or give one to a crystal that really has none."], "caution": "The crystal's structure or ground state is in some doubt; see the notes after the results.", "values": {"mean_charges_e": {"Mn": 1.34, "Au": 0.46, "Br": -0.45}, "charges_of_unlike_sites_e": {"Br1": -0.31, "Br2": -0.62, "Br3": -0.38, "Br4": -0.49}, "mean_basin_volumes_Å3": {"Mn": 12.1, "Au": 22.2, "Br": 33.4}}, "structure": {"cell": {"a": 6.607, "b": 6.671, "c": 7.894, "alpha": 94.34, "beta": 92.13, "gamma": 103.59}, "sites": [["Mn", "2i", 0.2378, 0.0073, 0.3812], ["Au", "2i", 0.2519, 0.4938, 0.1367], ["Br", "2i", 0.0218, 0.7405, 0.1148], ["Br", "2i", 0.0337, 0.7742, 0.6023], ["Br", "2i", 0.458, 0.2309, 0.1521], ["Br", "2i", 0.4918, 0.2342, 0.6404]], "relaxed_in": "r²SCAN+U+rVV10 (U = 1.7 eV on Mn)", "starting_structure": "a calculated one from the Alexandria database"}, "ground_state": {"method": "r²SCAN+U+rVV10", "program": "our DFT code", "energy_above_hull_meV_per_atom": 79, "magnetic_order": "antiferromagnetic"}, "notes_on_the_results": {"notes": ["The remaining notes are on the crystal's structure and ground state.", "The crystal's relaxation began in space group C2/c with 12 atoms in the primitive cell, and didn't keep that symmetry.", "The crystal has moments on Au, which has no U, and in our tests on such compounds the gap in r²SCAN+U+rVV10 was typically a third of HSE06's."]}, "run_times": {"this_property": ["Our DFT code, r²SCAN+U+rVV10 single point with Bader charges (24 atoms, 60 k-points, spin-polarised): 1.9 min on 16 vCPUs (Intel Xeon)."]}}